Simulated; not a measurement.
{"formula": "Sc3RhZn2", "space_group": "Cmmm", "property": "Bader charges", "method": {"name": "r²SCAN, with Bader's analysis of the density", "program": "our DFT code", "known_error": "In our tests on over 100 crystals, our DFT code's and VASP's mean charges of an element differed by 0.01 e in the median, and by about 0.3 e at most, in perchlorates, where our DFT code's match a calculation with all the electrons."}, "notes": ["A Bader charge is not an oxidation state: in a salt it's usually smaller, and in an alloy it also counts how the atoms share the space.", "Our own script averages the atoms' charges, and gives any maximum of the density on a bond between two like atoms of a non-metal or metalloid to those atoms.", "Electrons between the atoms, as in an electride, count as an atom's unless the density has a maximum there."], "structure": {"cell": {"a": 4.642, "b": 13.839, "c": 3.323}, "sites": [["Sc", "2a", 0, 0, 0], ["Sc", "4i", 0, 0.3403, 0], ["Rh", "2c", 0.5, 0, 0.5], ["Zn", "4j", 0, 0.1701, 0.5]], "relaxed_in": "r²SCAN", "starting_structure": "a calculated one from the Alexandria database"}, "values": {"mean_charges_e": {"Sc": 1.49, "Rh": -2.0, "Zn": -1.24}, "mean_basin_volumes_Å3": {"Sc": 11.5, "Rh": 26.7, "Zn": 22.8}}, "ground_state": {"method": "r²SCAN", "program": "our DFT code", "energy_above_hull_meV_per_atom": 11, "magnetic_order": "none"}, "run_times": {"this_property": ["Our DFT code, r²SCAN single point with Bader charges (6 atoms, 864 k-points): 26 s on 4 vCPUs (AMD EPYC)."]}}